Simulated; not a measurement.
{"formula": "YAgTe2", "space_group": "P-42_1m", "property": "point defect", "of": {"defect": "Sb on Te's site"}, "method": {"name": "HSE06 supercell at one k-point, with the atoms held where r²SCAN+rVV10 left them after a search in PBEsol, and corrected for its size", "program": "VASP 6.6.1, with our DFT code for the band gap and the permittivities, and pydefect 0.10.1 for the correction", "known_error": "Only two deep acceptors' levels were checked, which were 0.06 and 0.13 eV deeper than measured."}, "notes": ["Charges from +3 to −1 were calculated, in a supercell of 48 atoms whose images lie 10.1 Å apart. There, at one mean-value k-point, away from Γ, VASP relaxed 18 defect structures with PBEsol, and then, with r²SCAN+rVV10, the best at each charge that the defect held. A relaxation stops, often at its first step in the second functional, once it is predicted to gain under 4 meV more in the first or 8 meV in the second, and that gain is counted. One that runs out of steps may have up to 50 meV left. The size correction (after Kumagai and Oba) uses a static permittivity of 16.3 to 17.8 by axis.", "Only the nearest neighbours are listed, so longer bonds may be left out.", "The remaining notes are on the crystal's structure and ground state.", "r²SCAN+rVV10 puts Cu's and Ag's filled d levels too high, so such a compound's gap is typically 0.6 to 1.1 eV too narrow, and can close."], "caution": "Some of these results are doubtful; see the notes after them.", "values": {"host_band_gap_eV": 1.45, "stable_charges": [0, -1], "transition_levels": [{"charges": "0/-1", "above_valence_band_eV": null, "below_conduction_band_eV": null}]}, "structure": {"cell": {"a": 7.114, "c": 4.633}, "sites": [["Ag", "2a", 0, 0, 0], ["Y", "2c", 0, 0.5, 0.2001], ["Te", "4e", 0.2026, 0.7026, 0.7129]], "relaxed_in": "r²SCAN+rVV10", "starting_structure": "a calculated one from the Materials Project"}, "ground_state": {"method": "r²SCAN+rVV10", "program": "our DFT code", "energy_above_hull_meV_per_atom": 2, "magnetic_order": "none"}, "notes_on_the_results": {"notes": ["VASP then ran HSE06 on four of the defect's structures and on the perfect cell, with the atoms held. Those are the states that were stable in r²SCAN or might become so, and the hybrid hasn't tested any other charge. The valence-band top is the perfect cell's highest level, moved by r²SCAN's step from its k-point to the true top, and the gap of 1.4 eV is HSE06's by our DFT code. These values leave out spin–orbit coupling, which narrows the ground state's gap by 0.03 eV.", "A carrier that is widely spread in r²SCAN isn't shown to be localised in the hybrid. In so small a cell its exchange with itself and the size correction then make its level too deep, so that isn't settled. In our tests such acceptors came out 0.15 to 0.35 eV deeper than measured.", "As the Fermi level rises through the gap, the defect's charge goes from 0 to −1. (0/−1) isn't settled, and came out 0.14 eV above the valence-band top and 1.31 eV below the conduction-band bottom. No positive state was found to be stable in the gap (though the crossing (+1/0) lies only 0.17 eV inside the valence band).", "Counting from the valence-band top, the study from r²SCAN+rVV10's energies, in the same gap, has (0/−1) shallow, about 0.019 eV from the valence-band top by a hydrogen-like model.", "At a charge of −1, it has 2 Ag at 2.79 Å and 3 Y at 2.95 to 3.03 Å, where Te had 2 Ag at 2.88 Å and 3 Y at 3.02 to 3.13 Å. At a charge of 0, with one unpaired electron, it has 2 Ag at 2.79 to 2.83 Å and 3 Y at 3.00 to 3.09 Å, where Te had 2 Ag at 2.88 Å and 3 Y at 3.02 to 3.13 Å.", "The remaining notes are on the crystal's structure and ground state.", "Only estimates put some other structures of this formula higher, so one may still be lower. They rest on stored DFT results in our DFT code's r²SCAN, shifted by a fit to the scale of our DFT code's r²SCAN+rVV10. Only the shift depends on structures that a learned potential relaxed."]}, "run_times": {"this_property": ["Our DFT code, r²SCAN single point, 2 runs (8 atoms): 10 s (48 k-points) and 25 s (160 k-points) on 4 vCPUs.", "Our DFT code, r²SCAN single point with band energies, 5 runs (8 atoms): from 9 s (48 k-points, bands at 6 k-points) to 16 s (48 k-points, bands at 46 k-points) on 4 vCPUs, summing to 64 s.", "Our DFT code, HSE06 single point with band energies (8 atoms, 64 k-points, bands at 2 k-points): 65 s on 16 vCPUs (AMD EPYC).", "Our DFT code, r²SCAN DFPT Γ-point phonons, permittivity and Born charges with their ground state (8 atoms, 90 k-points, further k-points of its own for the field's response): 65 s on 16 vCPUs (AMD EPYC).", "pydefect, finite-size charge corrections, 25 runs: 2 to 3 s each on 4 vCPUs, summing to 52 s.", "Its runs, timed or not, include those on the perfect crystal, and the semilocal search for the defect's structures."]}}